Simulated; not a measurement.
{"formula": "Sr2B5O9(OH)·H2O", "space_group": "P1", "property": "infrared spectrum", "method": {"name": "r²SCAN, from the harmonic vibrations at Γ and the Born charges", "program": "dft", "known_error": "In our tests of r²SCAN on 200 measured infrared and Raman lines of 41 crystals, half of the frequencies were within 1.6% and nine in ten within 7%, soft ones worst, but no intensity was compared with a measurement."}, "notes": ["By symmetry, the optical modes are 123A, seen in both Raman and infrared spectra.", "Only a few kinds of bond are examined in naming a mode's motion, so it may also stretch others.", "The lines are at their harmonic, transverse frequencies. Stability away from Γ wasn't calculated. Intensities are areas, averaged over directions and for a mole of the formula as it's written. A relative one has the largest as 100. Only the main shares of the kinetic energy are given.", "The remaining notes are on the crystal's structure and ground state.", "The gap in r²SCAN is typically 20 to 30% too narrow, by our tests."], "caution": "Some of these results are doubtful; see the notes after them.", "structure": {"cell": {"a": 6.495, "b": 6.512, "c": 11.329, "alpha": 88.33, "beta": 86.12, "gamma": 61.37}, "sites": [["Sr", "1a", 0, 0, 0], ["Sr", "1a", 0.0033, 0.813, 0.4759], ["Sr", "1a", 0.4132, 0.9532, 0.6879], ["Sr", "1a", 0.4126, 0.4544, 0.1946], ["H", "1a", 0.925, 0.6468, 0.7259], ["H", "1a", 0.9633, 0.2597, 0.2273], ["H", "1a", 0.8685, 0.2076, 0.7617], ["H", "1a", 0.8976, 0.7481, 0.2353], ["H", "1a", 0.9232, 0.9395, 0.7349], ["H", "1a", 0.9198, 1.0316, 0.233], ["B", "1a", 0.3119, 0.3432, 0.9563], ["B", "1a", 0.353, 0.1617, 0.4163], ["B", "1a", 0.4028, 0.4138, 0.7477], ["B", "1a", 0.4158, 0.9181, 0.2393], ["B", "1a", 0.4949, 0.6029, 0.9089], ["B", "1a", 0.493, 0.4109, 0.5218], ["B", "1a", 0.5301, 0.9153, 0.0144], ["B", "1a", 0.5754, 0.7247, 0.4329], ["B", "1a", 0.8715, 0.5236, 0.9949], ["B", "1a", 0.9055, 0.3313, 0.4746], ["O", "1a", 0.0163, 0.7919, 0.2487], ["O", "1a", 0.0963, 0.3571, 0.0148], ["O", "1a", 0.1381, 0.1691, 0.4789], ["O", "1a", 0.3097, 0.3139, 0.8276], ["O", "1a", 0.3185, 0.5623, 0.9772], ["O", "1a", 0.3363, 0.1367, 0.2852], ["O", "1a", 0.3727, 0.372, 0.4266], ["O", "1a", 0.3987, 0.3584, 0.6333], ["O", "1a", 0.4004, 0.881, 0.1228], ["O", "1a", 0.4413, 0.8475, 0.9156], ["O", "1a", 0.441, 0.6571, 0.5192], ["O", "1a", 0.497, 0.5499, 0.7811], ["O", "1a", 0.5033, 0.7252, 0.3109], ["O", "1a", 0.5109, 0.1457, 0.0079], ["O", "1a", 0.5511, 0.9525, 0.4603], ["O", "1a", 0.7306, 0.4449, 0.9512], ["O", "1a", 0.7499, 0.2541, 0.5118], ["O", "1a", 0.7867, 0.7529, 0.0234], ["O", "1a", 0.8305, 0.5535, 0.4344], ["O", "1a", 0.8507, 0.2111, 0.2076], ["O", "1a", 0.8512, 0.7934, 0.6846], ["O", "1a", 0.9887, 0.0471, 0.7706]], "relaxed_in": "r²SCAN", "starting_structure": "a measured one from the Crystallography Open Database"}, "values": {"infrared_active_lines": 123, "strongest_line_cm-1": 1901, "its_intensity_km_per_mol": 1864, "total_intensity_km_per_mol": 19609, "highest_polar_longitudinal_frequency_cm-1": 3803, "lines": [{"frequency_cm-1": 48, "symmetry": "A", "relative_intensity": 0, "raman_active": true, "kinetic_energy": "O 47%, Sr 38%"}, {"frequency_cm-1": 64, "symmetry": "A", "relative_intensity": 0, "raman_active": true, "kinetic_energy": "Sr 57%, O 34%"}, {"frequency_cm-1": 74, "symmetry": "A", "relative_intensity": 0, "raman_active": true, "kinetic_energy": "Sr 70%, O 26%"}, {"frequency_cm-1": 80, "symmetry": "A", "relative_intensity": 2, "raman_active": true, "kinetic_energy": "Sr 53%, O 37%"}, {"frequency_cm-1": 87, "symmetry": "A", "relative_intensity": 0, "raman_active": true, "kinetic_energy": "Sr 65%, O 30%"}, {"frequency_cm-1": 93, "symmetry": "A", "relative_intensity": 0, "raman_active": true, "kinetic_energy": "O 59%, Sr 33%"}, {"frequency_cm-1": 100, "symmetry": "A", "relative_intensity": 0, "raman_active": true, "kinetic_energy": "Sr 57%, O 36%"}, {"frequency_cm-1": 110, "symmetry": "A", "relative_intensity": 0, "raman_active": true, "kinetic_energy": "O 49%, Sr 43%"}, {"frequency_cm-1": 117, "symmetry": "A", "relative_intensity": 0, "raman_active": true, "kinetic_energy": "Sr 58%, O 36%"}, {"frequency_cm-1": 127, "symmetry": "A", "relative_intensity": 2, "raman_active": true, "kinetic_energy": "O 66%, Sr 21%"}, {"frequency_cm-1": 130, "symmetry": "A", "relative_intensity": 0, "raman_active": true, "kinetic_energy": "Sr 62%, O 34%"}, {"frequency_cm-1": 140, "symmetry": "A", "relative_intensity": 2, "raman_active": true, "kinetic_energy": "O 46%, Sr 43%"}, {"frequency_cm-1": 143, "symmetry": "A", "relative_intensity": 1, "raman_active": true, "kinetic_energy": "O 65%, Sr 27%"}, {"frequency_cm-1": 146, "symmetry": "A", "relative_intensity": 2, "raman_active": true, "kinetic_energy": "O 55%, Sr 35%"}, {"frequency_cm-1": 146, "symmetry": "A", "relative_intensity": 0, "raman_active": true, "kinetic_energy": "Sr 49%, O 44%"}, {"frequency_cm-1": 154, "symmetry": "A", "relative_intensity": 3, "raman_active": true, "kinetic_energy": "Sr 52%, O 42%"}, {"frequency_cm-1": 155, "symmetry": "A", "relative_intensity": 5, "raman_active": true, "kinetic_energy": "O 60%, Sr 31%"}, {"frequency_cm-1": 155, "symmetry": "A", "relative_intensity": 1, "raman_active": true, "kinetic_energy": "Sr 50%, O 43%"}, {"frequency_cm-1": 162, "symmetry": "A", "relative_intensity": 0, "raman_active": true, "kinetic_energy": "O 68%, Sr 23%"}, {"frequency_cm-1": 172, "symmetry": "A", "relative_intensity": 4, "raman_active": true, "kinetic_energy": "O 59%, Sr 32%"}, {"frequency_cm-1": 188, "symmetry": "A", "relative_intensity": 3, "raman_active": true, "kinetic_energy": "O 68%, Sr 23%"}, {"frequency_cm-1": 194, "symmetry": "A", "relative_intensity": 7, "raman_active": true, "kinetic_energy": "O 70%, Sr 21%"}, {"frequency_cm-1": 199, "symmetry": "A", "relative_intensity": 0, "raman_active": true, "kinetic_energy": "O 73%, Sr 16%"}, {"frequency_cm-1": 212, "symmetry": "A", "relative_intensity": 0, "raman_active": true, "kinetic_energy": "O 83%", "motion": "shifts H₂O groups"}, {"frequency_cm-1": 223, "symmetry": "A", "relative_intensity": 3, "raman_active": true, "kinetic_energy": "O 80%", "motion": "shifts H₂O groups"}, {"frequency_cm-1": 229, "symmetry": "A", "relative_intensity": 0, "raman_active": true, "kinetic_energy": "O 84%"}, {"frequency_cm-1": 236, "symmetry": "A", "relative_intensity": 2, "raman_active": true, "kinetic_energy": "O 76%, Sr 16%"}, {"frequency_cm-1": 249, "symmetry": "A", "relative_intensity": 0, "raman_active": true, "kinetic_energy": "O 82%"}, {"frequency_cm-1": 249, "symmetry": "A", "relative_intensity": 1, "raman_active": true, "kinetic_energy": "O 84%"}, {"frequency_cm-1": 255, "symmetry": "A", "relative_intensity": 0, "raman_active": true, "kinetic_energy": "O 86%"}, {"frequency_cm-1": 264, "symmetry": "A", "relative_intensity": 4, "raman_active": true, "kinetic_energy": "O 80%", "motion": "shifts OH groups"}, {"frequency_cm-1": 273, "symmetry": "A", "relative_intensity": 1, "raman_active": true, "kinetic_energy": "O 83%", "motion": "shifts OH groups"}, {"frequency_cm-1": 276, "symmetry": "A", "relative_intensity": 0, "raman_active": true, "kinetic_energy": "O 80%"}, {"frequency_cm-1": 282, "symmetry": "A", "relative_intensity": 0, "raman_active": true, "kinetic_energy": "O 86%"}, {"frequency_cm-1": 317, "symmetry": "A", "relative_intensity": 0, "raman_active": true, "kinetic_energy": "O 87%"}, {"frequency_cm-1": 321, "symmetry": "A", "relative_intensity": 0, "raman_active": true, "kinetic_energy": "O 87%"}, {"frequency_cm-1": 343, "symmetry": "A", "relative_intensity": 0, "raman_active": true, "kinetic_energy": "O 88%"}, {"frequency_cm-1": 354, "symmetry": "A", "relative_intensity": 0, "raman_active": true, "kinetic_energy": "O 88%"}, {"frequency_cm-1": 363, "symmetry": "A", "relative_intensity": 0, "raman_active": true, "kinetic_energy": "O 87%"}, {"frequency_cm-1": 382, "symmetry": "A", "relative_intensity": 0, "raman_active": true, "kinetic_energy": "O 87%"}, {"frequency_cm-1": 388, "symmetry": "A", "relative_intensity": 0, "raman_active": true, "kinetic_energy": "O 86%"}, {"frequency_cm-1": 399, "symmetry": "A", "relative_intensity": 0, "raman_active": true, "kinetic_energy": "O 88%"}, {"frequency_cm-1": 409, "symmetry": "A", "relative_intensity": 0, "raman_active": true, "kinetic_energy": "O 88%"}, {"frequency_cm-1": 422, "symmetry": "A", "relative_intensity": 3, "raman_active": true, "kinetic_energy": "O 85%"}, {"frequency_cm-1": 425, "symmetry": "A", "relative_intensity": 4, "raman_active": true, "kinetic_energy": "O 85%"}, {"frequency_cm-1": 444, "symmetry": "A", "relative_intensity": 3, "raman_active": true, "kinetic_energy": "O 80%"}, {"frequency_cm-1": 446, "symmetry": "A", "relative_intensity": 0, "raman_active": true, "kinetic_energy": "O 84%"}, {"frequency_cm-1": 454, "symmetry": "A", "relative_intensity": 1, "raman_active": true, "kinetic_energy": "O 85%"}, {"frequency_cm-1": 459, "symmetry": "A", "relative_intensity": 4, "raman_active": true, "kinetic_energy": "O 83%"}, {"frequency_cm-1": 480, "symmetry": "A", "relative_intensity": 3, "raman_active": true, "kinetic_energy": "O 55%, H 34%"}, {"frequency_cm-1": 482, "symmetry": "A", "relative_intensity": 5, "raman_active": true, "kinetic_energy": "O 72%, H 18%"}, {"frequency_cm-1": 490, "symmetry": "A", "relative_intensity": 2, "raman_active": true, "kinetic_energy": "O 56%, H 33%"}, {"frequency_cm-1": 500, "symmetry": "A", "relative_intensity": 18, "raman_active": true, "kinetic_energy": "H 76%, O 17%"}, {"frequency_cm-1": 519, "symmetry": "A", "relative_intensity": 0, "raman_active": true, "kinetic_energy": "H 45%, O 45%"}, {"frequency_cm-1": 521, "symmetry": "A", "relative_intensity": 0, "raman_active": true, "kinetic_energy": "O 54%, H 40%"}, {"frequency_cm-1": 531, "symmetry": "A", "relative_intensity": 0, "raman_active": true, "kinetic_energy": "O 89%"}, {"frequency_cm-1": 566, "symmetry": "A", "relative_intensity": 0, "raman_active": true, "kinetic_energy": "O 76%, B 22%"}, {"frequency_cm-1": 569, "symmetry": "A", "relative_intensity": 5, "raman_active": true, "kinetic_energy": "H 83%", "motion": "turns H₂O groups"}, {"frequency_cm-1": 576, "symmetry": "A", "relative_intensity": 1, "raman_active": true, "kinetic_energy": "O 49%, H 28%, B 23%"}, {"frequency_cm-1": 580, "symmetry": "A", "relative_intensity": 0, "raman_active": true, "kinetic_energy": "O 75%, B 20%"}, {"frequency_cm-1": 586, "symmetry": "A", "relative_intensity": 1, "raman_active": true, "kinetic_energy": "O 62%, B 25%"}, {"frequency_cm-1": 589, "symmetry": "A", "relative_intensity": 7, "raman_active": true, "kinetic_energy": "H 45%, O 40%"}, {"frequency_cm-1": 603, "symmetry": "A", "relative_intensity": 4, "raman_active": true, "kinetic_energy": "O 68%, B 24%"}, {"frequency_cm-1": 606, "symmetry": "A", "relative_intensity": 4, "raman_active": true, "kinetic_energy": "O 64%, B 34%"}, {"frequency_cm-1": 614, "symmetry": "A", "relative_intensity": 4, "raman_active": true, "kinetic_energy": "H 79%, O 16%"}, {"frequency_cm-1": 632, "symmetry": "A", "relative_intensity": 0, "raman_active": true, "kinetic_energy": "O 64%, B 34%"}, {"frequency_cm-1": 649, "symmetry": "A", "relative_intensity": 1, "raman_active": true, "kinetic_energy": "O 72%, B 27%"}, {"frequency_cm-1": 659, "symmetry": "A", "relative_intensity": 0, "raman_active": true, "kinetic_energy": "O 74%, B 24%"}, {"frequency_cm-1": 672, "symmetry": "A", "relative_intensity": 0, "raman_active": true, "kinetic_energy": "O 69%, B 30%"}, {"frequency_cm-1": 702, "symmetry": "A", "relative_intensity": 6, "raman_active": true, "kinetic_energy": "B 51%, O 47%"}, {"frequency_cm-1": 706, "symmetry": "A", "relative_intensity": 2, "raman_active": true, "kinetic_energy": "B 69%, O 24%"}, {"frequency_cm-1": 713, "symmetry": "A", "relative_intensity": 2, "raman_active": true, "kinetic_energy": "B 56%, O 40%"}, {"frequency_cm-1": 727, "symmetry": "A", "relative_intensity": 2, "raman_active": true, "kinetic_energy": "B 59%, O 39%"}, {"frequency_cm-1": 730, "symmetry": "A", "relative_intensity": 4, "raman_active": true, "kinetic_energy": "O 64%, B 35%"}, {"frequency_cm-1": 738, "symmetry": "A", "relative_intensity": 4, "raman_active": true, "kinetic_energy": "O 72%, B 27%"}, {"frequency_cm-1": 748, "symmetry": "A", "relative_intensity": 5, "raman_active": true, "kinetic_energy": "O 86%"}, {"frequency_cm-1": 764, "symmetry": "A", "relative_intensity": 17, "raman_active": true, "kinetic_energy": "O 77%, B 22%"}, {"frequency_cm-1": 766, "symmetry": "A", "relative_intensity": 0, "raman_active": true, "kinetic_energy": "O 79%, B 20%"}, {"frequency_cm-1": 803, "symmetry": "A", "relative_intensity": 5, "raman_active": true, "kinetic_energy": "O 61%, B 38%"}, {"frequency_cm-1": 811, "symmetry": "A", "relative_intensity": 2, "raman_active": true, "kinetic_energy": "H 83%"}, {"frequency_cm-1": 819, "symmetry": "A", "relative_intensity": 3, "raman_active": true, "kinetic_energy": "O 68%, B 27%"}, {"frequency_cm-1": 824, "symmetry": "A", "relative_intensity": 2, "raman_active": true, "kinetic_energy": "O 47%, B 43%"}, {"frequency_cm-1": 837, "symmetry": "A", "relative_intensity": 32, "raman_active": true, "kinetic_energy": "O 47%, B 45%", "motion": "stretches B–O"}, {"frequency_cm-1": 847, "symmetry": "A", "relative_intensity": 13, "raman_active": true, "kinetic_energy": "O 63%, B 31%", "motion": "stretches B–O"}, {"frequency_cm-1": 863, "symmetry": "A", "relative_intensity": 3, "raman_active": true, "kinetic_energy": "H 66%, O 21%"}, {"frequency_cm-1": 882, "symmetry": "A", "relative_intensity": 14, "raman_active": true, "kinetic_energy": "B 55%, O 43%", "motion": "stretches B–O"}, {"frequency_cm-1": 892, "symmetry": "A", "relative_intensity": 14, "raman_active": true, "kinetic_energy": "B 51%, O 48%", "motion": "stretches B–O"}, {"frequency_cm-1": 904, "symmetry": "A", "relative_intensity": 11, "raman_active": true, "kinetic_energy": "B 63%, O 36%", "motion": "stretches B–O"}, {"frequency_cm-1": 918, "symmetry": "A", "relative_intensity": 3, "raman_active": true, "kinetic_energy": "B 57%, O 42%", "motion": "stretches B–O"}, {"frequency_cm-1": 923, "symmetry": "A", "relative_intensity": 29, "raman_active": true, "kinetic_energy": "B 51%, O 49%", "motion": "stretches B–O"}, {"frequency_cm-1": 924, "symmetry": "A", "relative_intensity": 9, "raman_active": true, "kinetic_energy": "B 54%, O 46%", "motion": "stretches B–O"}, {"frequency_cm-1": 934, "symmetry": "A", "relative_intensity": 36, "raman_active": true, "kinetic_energy": "B 63%, O 36%", "motion": "stretches B–O"}, {"frequency_cm-1": 948, "symmetry": "A", "relative_intensity": 43, "raman_active": true, "kinetic_energy": "B 51%, O 49%", "motion": "stretches B–O"}, {"frequency_cm-1": 957, "symmetry": "A", "relative_intensity": 67, "raman_active": true, "kinetic_energy": "B 56%, O 44%", "motion": "stretches B–O"}, {"frequency_cm-1": 970, "symmetry": "A", "relative_intensity": 72, "raman_active": true, "kinetic_energy": "B 59%, O 41%", "motion": "stretches B–O"}, {"frequency_cm-1": 988, "symmetry": "A", "relative_intensity": 39, "raman_active": true, "kinetic_energy": "B 64%, O 36%", "motion": "stretches B–O"}, {"frequency_cm-1": 1007, "symmetry": "A", "relative_intensity": 13, "raman_active": true, "kinetic_energy": "O 67%, B 33%", "motion": "stretches B–O"}, {"frequency_cm-1": 1078, "symmetry": "A", "relative_intensity": 10, "raman_active": true, "kinetic_energy": "B 68%, O 32%", "motion": "stretches B–O"}, {"frequency_cm-1": 1080, "symmetry": "A", "relative_intensity": 3, "raman_active": true, "kinetic_energy": "B 62%, O 38%", "motion": "stretches B–O"}, {"frequency_cm-1": 1083, "symmetry": "A", "relative_intensity": 11, "raman_active": true, "kinetic_energy": "B 60%, O 40%", "motion": "stretches B–O"}, {"frequency_cm-1": 1111, "symmetry": "A", "relative_intensity": 4, "raman_active": true, "kinetic_energy": "B 52%, O 47%", "motion": "stretches B–O"}, {"frequency_cm-1": 1118, "symmetry": "A", "relative_intensity": 12, "raman_active": true, "kinetic_energy": "O 56%, B 43%", "motion": "stretches B–O"}, {"frequency_cm-1": 1132, "symmetry": "A", "relative_intensity": 0, "raman_active": true, "kinetic_energy": "B 62%, O 37%", "motion": "stretches B–O"}, {"frequency_cm-1": 1144, "symmetry": "A", "relative_intensity": 5, "raman_active": true, "kinetic_energy": "B 61%, O 38%", "motion": "stretches B–O"}, {"frequency_cm-1": 1162, "symmetry": "A", "relative_intensity": 1, "raman_active": true, "kinetic_energy": "B 51%, O 48%", "motion": "stretches B–O"}, {"frequency_cm-1": 1179, "symmetry": "A", "relative_intensity": 8, "raman_active": true, "kinetic_energy": "H 94%", "motion": "turns H₂O groups"}, {"frequency_cm-1": 1224, "symmetry": "A", "relative_intensity": 2, "raman_active": true, "kinetic_energy": "H 95%", "motion": "turns H₂O groups"}, {"frequency_cm-1": 1328, "symmetry": "A", "relative_intensity": 45, "raman_active": true, "kinetic_energy": "B 76%, O 24%", "motion": "stretches B–O"}, {"frequency_cm-1": 1334, "symmetry": "A", "relative_intensity": 39, "raman_active": true, "kinetic_energy": "B 74%, O 26%", "motion": "stretches B–O"}, {"frequency_cm-1": 1340, "symmetry": "A", "relative_intensity": 32, "raman_active": true, "kinetic_energy": "B 75%, O 25%", "motion": "stretches B–O"}, {"frequency_cm-1": 1380, "symmetry": "A", "relative_intensity": 42, "raman_active": true, "kinetic_energy": "B 71%, O 28%", "motion": "stretches B–O"}, {"frequency_cm-1": 1395, "symmetry": "A", "relative_intensity": 5, "raman_active": true, "kinetic_energy": "B 69%, O 30%", "motion": "stretches B–O"}, {"frequency_cm-1": 1402, "symmetry": "A", "relative_intensity": 0, "raman_active": true, "kinetic_energy": "B 70%, O 29%", "motion": "stretches B–O"}, {"frequency_cm-1": 1410, "symmetry": "A", "relative_intensity": 16, "raman_active": true, "kinetic_energy": "B 71%, O 29%", "motion": "stretches B–O"}, {"frequency_cm-1": 1423, "symmetry": "A", "relative_intensity": 7, "raman_active": true, "kinetic_energy": "B 69%, O 30%", "motion": "stretches B–O"}, {"frequency_cm-1": 1680, "symmetry": "A", "relative_intensity": 8, "raman_active": true, "kinetic_energy": "H 95%", "motion": "bends H₂O groups"}, {"frequency_cm-1": 1688, "symmetry": "A", "relative_intensity": 10, "raman_active": true, "kinetic_energy": "H 95%", "motion": "bends H₂O groups"}, {"frequency_cm-1": 1795, "symmetry": "A", "relative_intensity": 95, "raman_active": true, "kinetic_energy": "H 88%", "motion": "stretches O–H"}, {"frequency_cm-1": 1901, "symmetry": "A", "relative_intensity": 100, "raman_active": true, "kinetic_energy": "H 90%", "motion": "stretches O–H"}, {"frequency_cm-1": 3732, "symmetry": "A", "relative_intensity": 6, "raman_active": true, "kinetic_energy": "H 94%", "motion": "stretches O–H"}, {"frequency_cm-1": 3746, "symmetry": "A", "relative_intensity": 7, "raman_active": true, "kinetic_energy": "H 94%", "motion": "stretches O–H"}, {"frequency_cm-1": 3786, "symmetry": "A", "relative_intensity": 2, "raman_active": true, "kinetic_energy": "H 94%", "motion": "stretches O–H"}, {"frequency_cm-1": 3803, "symmetry": "A", "relative_intensity": 1, "raman_active": true, "kinetic_energy": "H 94%", "motion": "stretches O–H"}]}, "ground_state": {"method": "r²SCAN", "program": "dft", "energy_above_hull_meV_per_atom": 0, "magnetic_order": "none"}, "notes_on_the_results": {"notes": ["The second strongest line, at 1795 cm⁻¹, is 95% as strong as the strongest, so a small error could make them change places.", "The Born charges, as means over directions and each element's atoms, are 2.47 for Sr, 0.53 for H, 2.31 for B and −1.64 for O. A line's dipole needn't follow from the mean Born charges, since their principal values run from 0.18 to 2.11 for H, from 0.70 to 3.00 for B and from −2.83 to −0.84 for O.", "A proton lies in a short hydrogen bond, which harmonic vibrations describe poorly."]}, "run_times": {"this_property": ["r²SCAN DFPT Γ-point phonons, permittivity and Born charges with their ground state (42 atoms, 24 k-points, further k-points of its own for the field's response): 2.0 min on 16 vCPUs (AMD EPYC)."]}}